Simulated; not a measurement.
{"formula": "K2LiScCl6", "space_group": "P2_1/c", "property": "relaxed structure and formation energy", "method": {"name": "r²SCAN+rVV10", "program": "dft"}, "notes": ["A learned potential took the relaxation's first steps, and DFT finished it. No distortion of lower symmetry was looked for, except any that an order of spins or orbitals brings, so the crystal may be unstable against one.", "The hull is built from a list of measured and predicted phases of these elements, in the same method. Most of those were relaxed by a learned potential and then loosely by DFT, which in a few left the potential's cell as it was.", "In our tests the cohesive energies of 22 transition metals missed by 0.4 eV per atom on average, and a compound carries its elements' errors in proportion.", "A label such as Cl1 counts that element's sites, in the structure's order.", "The formation energy is relative to bcc K, bcc Li, hcp Sc (ferromagnetic in r²SCAN+rVV10, unlike the real metal; the moments lower that metal by about 40 meV per Sc atom) and Cl₂ molecules.", "The gap of a halide in r²SCAN+rVV10 is typically 25 to 35% too narrow, by our tests."], "caution": "Some of these results are doubtful; see the notes after them.", "values": {"formation_energy_eV_per_atom": -2.398, "energy_above_hull_meV_per_atom": 0, "cohesive_energy_eV_per_atom": 3.95, "band_gap_eV": 4.39, "gap_is_direct": true, "least_direct_gap_eV": 4.39, "density_g_per_cm3": 2.36, "volume_Å3_per_atom": 24.12, "magnetic_order": "none", "dimensions_of_bonding": 3, "is_polar": false, "nearest_neighbours_Å": {"Sc–Cl": 2.48, "Li–Cl": 2.54, "K–Cl": 3.12}, "neighbours": {"K": "10 Cl (8 at 3.12 to 3.39 and 2 at 3.82 to 3.93 Å) [2 more Cl at 4.22 to 4.25 Å]", "Li": "6 Cl (2 at 2.54, 2 at 2.55 and 2 at 2.56 Å) [LiCl₆ octahedron]", "Sc": "6 Cl (2 at 2.48 and 4 at 2.49 Å) [ScCl₆ octahedron]", "Cl1": "1 Sc at 2.49 Å, 1 Li at 2.56 Å and 3 K (1 at 3.12 and 2 at 3.37 Å)", "Cl2": "1 Sc at 2.49 Å, 1 Li at 2.55 Å and 3 K (1 at 3.14, 1 at 3.36 and 1 at 3.39 Å)", "Cl3": "1 Sc at 2.48 Å, 1 Li at 2.54 Å and 4 K (2 at 3.14 to 3.18 and 2 at 3.82 to 3.93 Å)"}, "lowest_mixture_of_other_formulas": [{"formula": "K3ScCl6", "space_group": "P2_1/c", "share_of_atoms": 0.667, "formation_energy_eV_per_atom": -2.438, "structure_is_from": "the Materials Project"}, {"formula": "LiCl", "space_group": "Fm-3m", "share_of_atoms": 0.2, "formation_energy_eV_per_atom": -2.126, "structure_is_from": "the Materials Project"}, {"formula": "ScCl3", "space_group": "R-3", "share_of_atoms": 0.133, "formation_energy_eV_per_atom": -2.51, "structure_is_from": "the Materials Project"}], "energy_above_that_mixture_meV_per_atom": -13}, "structure": {"cell": {"a": 6.922, "b": 7.035, "c": 12.066, "beta": 124.83}, "sites": [["K", "4e", 0.237, 0.0483, 0.7494], ["Li", "2a", 0, 0, 0], ["Sc", "2d", 0.5, 0, 0.5], ["Cl", "4e", 0.179, 0.2048, 0.4679], ["Cl", "4e", 0.2665, 0.7118, 0.4699], ["Cl", "4e", 0.3146, 0.0057, 0.2532]], "relaxed_in": "r²SCAN+rVV10", "before_relaxation": {"source": "a calculated one from the Alexandria database", "space_group": "P2_1/c", "cell": {"a": 7.091, "b": 7.197, "c": 12.303, "beta": 125.15}, "sites": [["K", "4e", 0.2391, 0.0436, 0.7495], ["Li", "2a", 0, 0, 0], ["Sc", "2d", 0.5, 0, 0.5], ["Cl", "4e", 0.1882, 0.207, 0.4693], ["Cl", "4e", 0.2645, 0.7195, 0.4704], ["Cl", "4e", 0.3133, 0.0081, 0.2545]]}}, "notes_on_the_results": {"notes": ["Through its 6 Cl, Li shares corners with 6 Sc. Through its 6 Cl, Sc shares corners with 6 Li. That count leaves out K.", "Learned potentials relaxed some other structures of this formula and put them higher, and DFT didn't calculate them, so one may still be lower. The nearest is in space group Fm-3m, and is estimated to lie about 15 meV per atom higher.", "The relaxed crystal is itself among the listed phases, one from Alexandria.", "No moments survive from a start with parallel spins.", "The band gap is direct, at Γ."], "on_the_method": {"known_error": "On compounds with a large volume per atom in our tests, it missed measured formation enthalpies by 0.06 eV per atom and volumes by 1.7% on average. Its competing phases and elements may have used any of our builds. Put on one zero, their energies agreed within 0.13 meV per atom in nine of ten, but about one magnetic run in fifty ended in another state."}}, "run_times": {"relaxation_and_ground_state": ["The learned potential PET-MAD, first guess at the structure, which DFT may not use (20 atoms): 10 s on 4 vCPUs (AMD EPYC).", "r²SCAN+rVV10 single point, 2 runs (20 atoms): 9 s (24 k-points, spin-polarised) and 12 s (90 k-points) on 16 vCPUs (Intel Xeon).", "r²SCAN+rVV10 relaxation (20 atoms, 24 k-points, 4 steps): 12 s on 16 vCPUs (Intel Xeon).", "r²SCAN+rVV10 single point with band energies, 2 runs (20 atoms, 24 k-points): 22 s (bands at 69 k-points) and 22 s (bands at 31 k-points) on 16 vCPUs (Intel Xeon).", "Together these used 21 vCPU-minutes."]}}